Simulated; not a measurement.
{"film": "amorphous In–Ga oxide (In:Ga = 3:1)", "defect": "one N in place of an O", "series": "N atoms in place of O in amorphous In–Ga oxide (In:Ga = 3:1), from site to site", "method": "Plane-wave PAW DFT in our DFT code, at the one k-point (¼, ¼, ¼) and at the film's own fixed lattice. r²SCAN found the structures, with the middle of a smooth cutoff at 330 eV in the searches and then at 540 eV. HSE06, DD-PBE0 and HISS are single points at those structures, at 510 eV. DD-PBE0 has 1/ε∞ = 0.255 of exact exchange, by the film's calculated ε∞, and HISS is a double range-separated hybrid. An even number of electrons was relaxed without spin, and then tested for a lower magnetic state in r²SCAN, but not in the hybrids. \"HSE06, relaxed\" is no single point, but has each structure converged again in HSE06. At each charge DFT relaxed starting structures about the site. Where a first round of those gave a form of the wanted sort, with an even number of electrons, a learned potential proposed more. The lowest form of that sort was taken, which needn't be the lowest in the cell. Where hops were searched, it then settled, step by step, into any lower minimum that it reaches with its charge kept, either over less than 0.2 eV or, if that minimum is no hop away, by a way no higher than its lowest hop. The film wasn't annealed about it. At −1 it's the ion N³⁻ at the chosen O's site, or within 2.5 Å of it. At 0 that N has one hole, and at +1 it's bonded to a neighbouring O, wherever the two then lie. A lone N with two holes, or one that is bonded to several O, wasn't searched. A single hole counts as trapped if two atoms have at least 0.45 of its spin in r²SCAN, by Hirshfeld's moments. r²SCAN tends to spread a hole, and to distort the film too little about it. It may find none where a hybrid would, and the hybrids' single points may bind one too weakly. That, or a missed form, would make the correlation energy U too low. A formation energy has the Fermi level at the same method's conduction edge, counts N from ½N₂ and O from ½O₂ at rest, and has Kumagai and Oba's correction for a charge's images. A level (q/q′) is the Fermi level at which those charges' lowest forms tie. Unless they say otherwise, levels are counted from the same method's conduction edge in the perfect cell, with its atoms at rest, so a positive one is in the band. The valence edge is that cell's highest filled level, and a level under it means that the holes would rather be in the band. Two charges' forms may lie at different places, and what is calculated from both then includes the energy of that move. The edges are from a 2×2×2 mesh through Γ. Electrons that spread over more than a quarter of the atoms are the band's, and give no value. Atoms' charges and spins, lengths and harmonic wavenumbers are r²SCAN's, the last with all but the defect's own atoms held. A free energy adds the ideal gases, those atoms' modes and an O₂'s spin states, less the chosen O's three modes for each O of the film that those atoms include or replace, and no other change in the film's vibrations or edges. To see whether the glass itself had relaxed, each of r²SCAN's forms was undone and relaxed, which can miss a gain. A form one hop away wasn't, and may include one. It's the end of a hop that was recorded, and others may end lower. In, Ga and Zn count as bonded to O, F or N within 2.65, 2.35 and 2.5 Å, and to Cl within 0.35 more. Two anions are bonded within 2.1 Å, or 2.3 with Cl. A metal's count of O leaves out an added O₂. Its bond to O is broken or made if it passes that length by 0.15 Å on both sides. Coordinates are in Å from the middle of the defect's anions, or from the O that has most of a lone hole, as are a form's distances to the chosen site and to other forms. The film's change leaves out any atom that is added or taken out, with its bonds.", "film's_making": "The film is modelled by 8 cubic, periodic and stoichiometric cells of 180 atoms, with no surface and no hydrogen of their own. A learned potential cooled each from a melt, at 10 K/ps from 1,900 to 700 K, at no pressure. r²SCAN relaxed the cells to zero pressure, though a cube keeps a shear stress of about 1 GPa, and aged them: it put a vacancy (neutral, and +2) or a proton at each O, or a hydride beside each metal atom, relaxed, undid that and relaxed again, and kept any form that was over 0.04 eV lower with no O–O or metal–metal bond. A wider search can still find lower ones. A sputtered or ALD film isn't made so, and its structure may differ.", "known_errors": "At 30 sites of ten such defects in three compositions, r²SCAN's search was repeated with up to twice the starts and other random shakes. Of their 55 forms, 51 kept their energy within 0.05 eV. The other four differed by 0.3 to 0.5 eV (20 to 35% of r²SCAN's mean gap), two each way, so a search can miss a lower form. In cells four times as large, relaxed again in r²SCAN at the lower cutoff and with no new search, 55 formation energies moved by 0.13 eV, and 39 levels by 0.12 (root mean squares; both about 9% of that gap). Those of charged added O, of two holes and of two trapped electrons moved by up to 0.5. At the same structures, 16 r²SCAN levels differed in VASP by 0.04 eV, and 47 formation energies by 0.08 (root mean squares; 3 and 6% of that gap). From each method's conduction edge, 27 two-electron levels of added O, and of N, F or Cl in an O's place, lay on average 0.60 eV higher in r²SCAN than in the RPA with G₀W₀'s edge, and 0.42 higher in HSE06 (20 and 14% of G₀W₀'s gap). DD-PBE0's and HISS's differed from the RPA's by 2 and 4% of it (root mean squares).", "lab_check": "No energy or level of this defect in an amorphous film was compared with a measurement, so those and their trends with composition are unchecked. In crystals, the enthalpies of making Zn₃N₂, GaN and InN from their metals' oxides and N₂, with O₂ given off, were compared with measured ones, at 298 K and with r²SCAN's harmonic modes. HSE06's were 8% too low (0.39 eV for each N; a root mean square), which misses our bar of 0.2 eV, DD-PBE0's 8%, r²SCAN's 6% and HISS's 3%. HSE06's changes between metals were off by 22% of the measured changes, within our bar of 50%. In crystalline ZnO, the (0/−1) level's depth under the conduction edge was compared with a measured optical threshold. HSE06's was 45% too shallow (0.95 eV), which misses our bar of 0.3 eV, r²SCAN's 72%, DD-PBE0's 30% and HISS's 27%, though a threshold can overstate a level's depth. There HSE06 puts most of the neutral form's hole on N, as is observed. The level's change between oxides is unchecked. HSE06's gap of amorphous InGaZnO₄ is 21% under measured ones, and DD-PBE0's and HISS's are 8 to 9% over.", "cell": {"atoms": "In54 Ga18 O108", "side_Å": 13.21, "film's_density_g/cm³": 6.51}, "site": "cell 5, site 89 (In4), an O that was chosen at random, apart from its cell's others", "that_O_in_the_perfect_film": {"its_metals_(and_how_many_O_each_has)": "In at 2.15 Å (5 O), In at 2.16 Å (6 O), In at 2.17 Å (6 O), In at 2.21 Å (6 O)", "Bader_charge_e": -1.3, "electron's_potential_energy_over_the_mean_at_O_eV": -0.45, "atoms_within_3.5_Å_of_it_xyz": "O 0.00 0.00 0.00; In 1.03 -1.31 -1.36; In 1.02 1.37 1.32; In -1.64 1.11 -0.89; In -1.07 -1.14 1.57; O -0.77 2.60 0.60; O 0.40 -2.80 -0.16; O -2.64 0.34 1.05; O -0.51 0.75 2.86; O 2.93 -0.75 -0.58; O 2.22 2.36 -0.11; O -2.62 -0.37 -1.96; O 0.52 -2.06 2.58; O -0.75 1.91 -2.67; O 0.17 -0.98 -3.22; O -2.19 -2.58 0.44; O 2.69 0.27 2.21"}, "cell's_gap_eV": {"r²SCAN": 1.24, "HSE06": 2.21, "DD-PBE0": 2.95, "HISS": 3.14, "HSE06, relaxed": 2.24}, "calculated_static_permittivity_in_the_correction": 15.0, "charges": [{"charge": "+1", "starting_structures": "42", "it_is": "N bonded to an O", "bonds": ["O–N at 1.472 Å"], "its_anions": [{"atom": "O", "its_metals_(and_how_many_O_each_has)": "In at 2.07 Å (5 O), In at 2.53 Å (5 O)", "Bader_charge_e": -0.85}, {"atom": "N", "its_metals_(and_how_many_O_each_has)": "In at 2.10 Å (5 O), In at 2.11 Å (5 O), In at 2.18 Å (5 O)", "Bader_charge_e": -0.9}], "from_the_chosen_site_Å": 0.78, "film's_change": {"furthest_move": "O by 2.33 Å", "move_over_0.5_Å": "7 O, 1 Ga and 1 In", "bonds_broken": "6 In–O and 2 Ga–O", "bonds_made": "6 In–O and 3 Ga–O"}, "atoms_within_3.5_Å_xyz": "O 0.30 0.01 -0.67; N -0.30 -0.01 0.67; In -2.09 0.67 -0.21; In 0.94 -1.93 -1.03; In 0.93 1.03 2.02; In -1.02 -1.66 1.89; O 2.06 2.00 0.36; O -1.22 2.64 -0.82; O 2.77 -1.35 0.00; O 0.18 -3.11 0.43; O -2.73 -0.85 -1.45; O 1.71 1.30 -2.44; In 3.13 0.63 -0.82; O -2.81 -0.22 1.73; In 0.85 2.94 -1.40; O 0.04 -1.68 -2.95", "its_own_atoms'_wavenumbers_cm⁻¹": [893, 626, 541, 459, 327, 217], "highest_filled_Kohn–Sham_level,_where_it's_over_the_valence_edge_and_lies_at_the_defect,_from_the_conduction_edge_eV": {"r²SCAN": -0.84, "HSE06": -1.77, "DD-PBE0": -2.5, "HISS": -2.65, "HSE06, relaxed": -1.66}, "formation_energy_eV": {"r²SCAN": 5.92, "HSE06": 5.97, "DD-PBE0": 6.33, "HISS": 6.85, "HSE06, relaxed": 5.99}, "of_which_the_images'_correction_in_r²SCAN_eV": 0.07, "to_add_for_a_free_energy_eV": {"against": "1 bar of N₂ and 0.2 bar of O₂"}}, {"charge": "0", "starting_structures": "8, of which 2 shared their charge with a band, or had no bond to hold it", "its_anions": [{"atom": "N", "its_metals_(and_how_many_O_each_has)": "In at 2.16 Å (4 O), In at 2.17 Å (5 O), In at 2.21 Å (5 O), In at 2.24 Å (5 O)", "Bader_charge_e": -1.25, "spin": 0.57}], "atoms_with_at_least_0.1_of_the_hole's_spin": [{"atom": "N", "its_metals_(and_how_many_O_each_has)": "In at 2.16 Å (4 O), In at 2.17 Å (5 O), In at 2.21 Å (5 O), In at 2.24 Å (5 O)", "Bader_charge_e": -1.25, "spin": 0.57, "is_the_defect's_own_atom": true}, {"atom": "O", "its_metals_(and_how_many_O_each_has)": "In at 2.04 Å (4 O), In at 2.10 Å (6 O), In at 2.17 Å (6 O)", "Bader_charge_e": -1.22, "spin": 0.15, "from_the_first_Å": 2.75, "is_the_defect's_own_atom": false}], "from_the_chosen_site_Å": 0.03, "film's_change": {"furthest_move": "In by 0.08 Å"}, "atoms_within_3.5_Å_xyz": "N 0.00 0.00 0.00; In 1.05 -1.23 -1.43; In 1.04 1.37 1.33; In -1.68 1.10 -0.91; In -1.12 -1.07 1.61; O 0.41 -2.71 -0.20; O -0.78 2.59 0.56; O -2.70 0.39 1.06; O -0.55 0.81 2.90; O 2.95 -0.72 -0.59; O 2.21 2.40 -0.11; O 0.50 -2.02 2.58; O -2.67 -0.35 -2.01; O -2.20 -2.54 0.43; O -0.77 1.93 -2.69; O 0.15 -0.97 -3.29", "formation_energy_eV": {"r²SCAN": 4.94, "HSE06": 5.06, "DD-PBE0": 5.08, "HISS": 5.26, "HSE06, relaxed": 5.06}}, {"charge": "−1", "starting_structures": "25", "it_is": "a nitride ion", "its_anions": [{"atom": "N", "its_metals_(and_how_many_O_each_has)": "In at 2.10 Å (4 O), In at 2.12 Å (5 O), In at 2.12 Å (5 O), In at 2.16 Å (5 O)", "Bader_charge_e": -1.54}], "from_the_chosen_site_Å": 0.03, "film's_change": {"furthest_move": "O by 0.13 Å"}, "atoms_within_3.5_Å_xyz": "N 0.00 0.00 0.00; In 1.01 -1.29 -1.32; In -1.59 1.07 -0.89; In 1.01 1.33 1.29; In -1.03 -1.12 1.53; O -0.78 2.65 0.68; O -2.70 0.32 1.08; O 0.46 -2.91 -0.23; O -0.55 0.74 2.93; O 2.98 -0.80 -0.55; O 2.27 2.35 -0.09; O -2.64 -0.38 -1.99; O 0.53 -2.10 2.58; O -0.76 1.91 -2.71; O 0.18 -1.03 -3.25; O -2.17 -2.61 0.45", "its_own_atoms'_wavenumbers_cm⁻¹": [662, 566, 507], "highest_filled_Kohn–Sham_level,_where_it's_over_the_valence_edge_and_lies_at_the_defect,_from_the_conduction_edge_eV": {"r²SCAN": -0.93, "HSE06": -1.8, "DD-PBE0": -2.53, "HISS": -2.62, "HSE06, relaxed": -1.89}, "formation_energy_eV": {"r²SCAN": 4.13, "HSE06": 3.85, "DD-PBE0": 3.55, "HISS": 3.61, "HSE06, relaxed": 3.81}, "of_which_the_images'_correction_in_r²SCAN_eV": 0.11, "to_add_for_a_free_energy_eV": {"against": "1 bar of N₂ and 0.2 bar of O₂", "100 °C": -0.04}}], "between_the_charges'_forms_in_r²SCAN_Å": {"+1 and 0": 0.8, "+1 and −1": 0.8, "0 and −1": 0.1}, "levels_from_the_conduction_edge_eV": {"(+1/−1)": {"r²SCAN": -0.89, "HSE06": -1.06, "DD-PBE0": -1.39, "HISS": -1.62, "HSE06, relaxed": -1.09}, "(+1/0)": {"r²SCAN": -0.97, "HSE06": -0.91, "DD-PBE0": -1.24, "HISS": -1.59, "HSE06, relaxed": -0.93}, "(0/−1)": {"r²SCAN": -0.81, "HSE06": -1.21, "DD-PBE0": -1.54, "HISS": -1.65, "HSE06, relaxed": -1.25}}, "those_levels_over_the_valence_edge_eV": {"(+1/−1)": {"r²SCAN": 0.35, "HSE06": 1.15, "DD-PBE0": 1.56, "HISS": 1.52, "HSE06, relaxed": 1.15}, "(+1/0)": {"r²SCAN": 0.27, "HSE06": 1.3, "DD-PBE0": 1.7, "HISS": 1.55, "HSE06, relaxed": 1.31}, "(0/−1)": {"r²SCAN": 0.43, "HSE06": 1.0, "DD-PBE0": 1.41, "HISS": 1.5, "HSE06, relaxed": 0.99}}, "correlation_energy_U,_the_second_electron's_level_less_the_first's_eV": {"r²SCAN": 0.16, "HSE06": -0.3, "DD-PBE0": -0.29, "HISS": -0.05, "HSE06, relaxed": -0.31}, "stablest_of_these_charges_at_the_conduction_edge,_before_any_hop": {"r²SCAN": "−1", "HSE06": "−1", "DD-PBE0": "−1", "HISS": "−1", "HSE06, relaxed": "−1"}, "those_methods_agree_on_it": true, "formation_energy_of_this_site's_bare_vacancy,_before_any_settling_elsewhere,_by_charge_eV": {"+2": {"r²SCAN": 3.89, "HSE06": 3.95, "DD-PBE0": 4.62, "HISS": 5.12}, "0": {"r²SCAN": 4.23, "HSE06": 3.99, "DD-PBE0": 4.02, "HISS": 4.5, "HSE06, relaxed": 3.99}}, "energy_of_filling_it_from_½N₂,_with_electrons_at_the_conduction_edge_eV": {"from charge 0 to −1": {"r²SCAN": -0.1, "HSE06": -0.14, "DD-PBE0": -0.48, "HISS": -0.89, "HSE06, relaxed": -0.18}, "from charge +2 to −1": {"r²SCAN": 0.24, "HSE06": -0.1, "DD-PBE0": -1.08, "HISS": -1.51}}, "notes": ["At charge +1, the film doesn't go back once the defect is undone, but in r²SCAN stays 0.08 eV over where it began."], "note_on_the_runs": "A run of rough relaxations has up to four, with the time of all and the steps of the longest.", "run_times": ["rough r²SCAN relaxations of a search, in our DFT code, 36 runs (180 atoms): 84 to 2,592 s each on 4 vCPUs (AMD EPYC, Intel Xeon).", "relaxations with a learned potential, and not DFT, 2 runs (180 atoms): 7 to 9 s each on one shared H100.", "r²SCAN relaxation and single point, in our DFT code, 4 runs (180 atoms): 290 to 923 s each on 8 vCPUs (AMD EPYC, Intel Xeon).", "single points in HSE06, DD-PBE0, HISS, with the search for lower states, in our DFT code, 3 runs (180 atoms): 43 to 143 s each on one H100.", "HSE06 relaxation and single point, in our DFT code, 3 runs (180 atoms): 27 to 62 s each on one H100.", "r²SCAN force constants by finite differences, in our DFT code, 3 runs (180 atoms): 240 to 450 s each on 8 vCPUs (AMD EPYC).", "the molecule N₂ in each method, with its modes, in our DFT code (2 atoms): 208 s on 8 vCPUs (AMD EPYC 9755).", "the molecule O₂ in each method, in our DFT code (2 atoms): 43 s on one H200.", "rough r²SCAN relaxations of a search, in our DFT code (180 atoms): 80 s on 8 vCPUs (AMD EPYC).", "r²SCAN relaxation and single point, in our DFT code (180 atoms): 12 s on one H200.", "single points in HSE06, DD-PBE0, HISS, with the search for lower states, in our DFT code (180 atoms): 44 s on one H200.", "HSE06 relaxation and single point, in our DFT code (180 atoms): 26 s on one H200.", "single points in r²SCAN, HSE06, DD-PBE0, HISS, with the search for lower states, in our DFT code (180 atoms): 145 s on one H200.", "single points in HSE06, with the search for lower states, in our DFT code (180 atoms): 40 s on one H200."]}